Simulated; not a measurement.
{"formula": "Ba10YBi9O30", "space_group": "P-1", "property": "refractive index and optical absorption", "method": {"name": "r²SCAN by independent particles, moved to HSE06's gap, without excitons, local fields, phonons or spin–orbit coupling", "program": "dft", "known_error": "In our tests on 54 crystals with direct gaps over 1.2 eV, it missed the refractive index measured below the gap by 3% on average, while Abbe numbers were about a quarter too high, and absorption near the edge was often only half the measured."}, "notes": ["If p, d or f levels of Bi form a band edge, spin–orbit coupling mixes them, which can brighten a weak or forbidden transition, though not one that parity forbids.", "The onsets share the error of HSE06's gap. In our tests on 150 semiconductors to which it gave 1 to 4 eV, HSE06 missed the measured gap by 0.3 eV on average, and was up to about 1 eV too narrow in ionic ones.", "Coordinates of k are in the reciprocal axes of the conventional cell."], "caution": "Some of these results are doubtful; see the notes after them.", "structure": {"cell": {"a": 8.71, "b": 10.611, "c": 10.623, "alpha": 80.24, "beta": 66.13, "gamma": 66.17}, "sites": [["Ba", "2i", 0.0464, 0.301, 0.1007], ["Ba", "2i", 0.156, 0.8988, 0.2963], ["Ba", "2i", 0.2449, 0.5018, 0.5019], ["Ba", "2i", 0.3521, 0.0993, 0.6995], ["Ba", "2i", 0.4435, 0.7047, 0.9019], ["Y", "1a", 0, 0, 0], ["Bi", "1d", 0.5, 0, 0], ["Bi", "2i", 0.0998, 0.6023, 0.1987], ["Bi", "2i", 0.2, 0.2003, 0.3996], ["Bi", "2i", 0.2979, 0.8016, 0.6024], ["Bi", "2i", 0.4009, 0.4004, 0.7994], ["O", "2i", 0.0004, 0.8079, 0.1284], ["O", "2i", 0.036, 0.3327, 0.5931], ["O", "2i", 0.0679, 0.7672, 0.6165], ["O", "2i", 0.1323, 0.4287, 0.7868], ["O", "2i", 0.1615, 0.8702, 0.8094], ["O", "2i", 0.1941, 0.0059, 0.532], ["O", "2i", 0.2039, 0.3955, 0.2683], ["O", "2i", 0.2346, 0.535, 0.9918], ["O", "2i", 0.2634, 0.9742, 0.012], ["O", "2i", 0.3313, 0.6326, 0.1864], ["O", "2i", 0.3655, 0.0662, 0.207], ["O", "2i", 0.4008, 0.2058, 0.9318], ["O", "2i", 0.404, 0.5959, 0.67], ["O", "2i", 0.4344, 0.7337, 0.394], ["O", "2i", 0.4697, 0.1671, 0.4128]], "relaxed_in": "r²SCAN", "starting_structure": "a guess, made by putting other elements into another crystal's structure, and relaxing or resizing it with learned potentials"}, "values": {"refractive_index_at_long_wavelengths": 2.62, "electronic_permittivity": 6.89, "refractive_index_at_589_nm": 2.53, "refractive_index_at_589_nm_by_polarisation": {"at 42° from b": 2.37, "at 32° from c": 2.38, "at 14° from a": 2.82}, "birefringence_at_long_wavelengths": 0.073, "birefringence_at_589_nm": 0.446, "abbe_number": null, "onset_of_direct_absorption_at_1_per_μm_eV": 1.49, "onset_above_band_gap_eV": 0.39, "onset_of_direct_absorption_at_10_per_μm_eV": 1.61, "direct_absorption_at_589_nm_per_μm": 34, "efficiency_of_an_ideal_solar_cell_0.5_μm_thick_by_direct_absorption_percent": 21.4}, "ground_state": {"method": "r²SCAN", "program": "dft", "energy_above_hull_meV_per_atom": 0, "magnetic_order": "none"}, "notes_on_the_results": {"notes": ["Every transition is moved up by 0.46 eV, which makes the least direct gap 1.49 eV, as in HSE06. The band gap in HSE06 is 1.10 eV, and without phonons nothing is absorbed between the two. The calculated cell is nearly 5 copies of a smaller one, whose bands it folds together, so the least direct gap here may be an indirect gap of that smaller cell.", "The transition across r²SCAN's least direct gap, at the zone-boundary point k = (0.5, 0.5, 0) in this cell's folded zone, is forbidden or nearly so: its Kane energy 2|p|²/m is under 0.01 eV. The first transition at that point whose mean Kane energy is 1 eV or more lies 0.28 eV higher.", "The polarisations' onsets lie close together: their spread, from where one reaches 1 per μm to where all do, is 0.01 eV.", "Up to 8 eV, the mean ε₂, smoothed by 0.1 eV, has peaks of 8.5 at 1.9 eV and 2.9 at 3.8 eV.", "Light of 589 nm lies above the direct gap, so the index there is the real part of a complex one, which we haven't tested and which can change fast with the wavelength. The mean index doesn't rise from 656 nm to 486, where it is 3.04 and 1.64, so it has no Abbe number.", "Sunlight (AM1.5G) offers 44.2 mA/cm² above the band gap of 1.10 eV, of which a film 500 nm thick on a mirror, with no reflection at its front, absorbs 29.2 by direct transitions. With only the radiative loss of a perfect absorber with that gap, a film's efficiency would be 21.4%.", "Spin–orbit coupling, which is left out, narrows the band gap by 0.10 eV, and may move the onsets by as much.", "The remaining notes are on the crystal's structure and ground state.", "At its size, the gap in r²SCAN is typically 20 to 40% too narrow, by our tests, and can be under half the real one."]}, "run_times": {"this_property": ["HSE06 single point with band energies (50 atoms, 12 k-points, bands at 10 k-points): 99 s on 32 vCPUs (AMD EPYC).", "r²SCAN single point with independent-particle optics (50 atoms, 48 k-points, 434 bands, k·p interpolation between the k-points): 3.0 min on 16 vCPUs (AMD EPYC).", "r²SCAN single point with independent-particle optics (50 atoms, 48 k-points, 1 k-point for the optics, 121 empty bands): 2.1 min on 16 vCPUs (AMD EPYC).", "Together these used 2.3 vCPU-hours."]}}